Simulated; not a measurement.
{"material": "amorphous Sn₇₅In₁₆Zn₉ oxide", "nominal_atomic_percent": {"In": 5.65, "O": 64.66, "Sn": 26.5, "Zn": 3.18}, "how_its_cells_were_made": "The learned potential PET-MAD-S 1.6 cooled 6 melts of about 100 atoms (starting temperature 3300 to 3800 K) at 73 to 83 K/ps, with its pressure corrected to DFT's, to 45% of their starting temperature, and then to 300 K in a few ps. VASP, in r²SCAN+rVV10 without spin, then relaxed each glass's atoms and volume at 0 K. Springs kept the hot anions from pairing. So fast a quench leaves more disorder than a real glass has, and the composition may really crystallise or unmix.", "cell": "Number 2 of 6. One cell's values scatter about the glass's.", "atoms_in_the_cell": {"In": 6, "O": 66, "Sn": 27, "Zn": 3}, "structure": {"method": "A learned potential's quench, last relaxed in r²SCAN+rVV10 by our DFT code.", "cubic_cell_side_angstrom": 10.894, "positions_angstrom": {"In": [[10.86, 5.35, 3.6], [1.88, 10.88, 6.04], [2.43, 6.59, 1.56], [9.22, 9.24, 8.58], [7.07, 10.48, 10.51], [6.62, 6.46, 7.53]], "O": [[4.87, 1.46, 5.75], [9.54, 6.81, 2.82], [0.07, 1.46, 1.35], [1.05, 9.16, 4.95], [4.82, 7.19, 8.45], [4.07, 5.11, 2.16], [6.56, 1.71, 3.17], [1.79, 0.93, 9.62], [0.87, 3.39, 3.71], [7.29, 6.76, 1.37], [9.5, 2.8, 7.93], [6.23, 10.34, 4.53], [1.25, 3.45, 8.94], [9.26, 0.18, 3.78], [10.05, 0.84, 9.9], [9.05, 9.14, 6.36], [5.96, 2.41, 7.91], [0.88, 5.17, 1.7], [3.54, 7.42, 5.37], [0.19, 7.8, 7.64], [9.78, 3.72, 10.69], [10.77, 5.75, 9.47], [8.97, 2.67, 2.35], [8.39, 7.27, 8.11], [1.99, 1.75, 7.09], [4.99, 4.92, 10.16], [0.0, 9.73, 1.84], [4.42, 7.26, 0.82], [6.67, 3.86, 1.04], [8.54, 8.84, 10.62], [7.75, 6.85, 5.39], [8.07, 8.84, 2.73], [5.18, 9.67, 10.24], [4.32, 0.26, 8.14], [5.27, 5.47, 6.28], [7.0, 3.47, 5.35], [10.13, 2.02, 5.34], [5.52, 7.53, 3.78], [9.7, 5.1, 6.92], [3.49, 10.32, 4.44], [0.2, 6.62, 5.26], [2.24, 3.23, 0.85], [10.82, 0.06, 7.19], [0.48, 7.49, 0.66], [5.32, 10.46, 2.05], [2.64, 9.2, 7.14], [2.17, 6.1, 7.52], [1.23, 0.67, 4.0], [3.8, 3.79, 7.85], [8.25, 0.23, 1.18], [0.15, 9.38, 9.67], [6.34, 5.24, 3.36], [7.8, 1.1, 6.24], [7.41, 1.79, 10.25], [5.52, 9.29, 6.89], [9.05, 4.39, 4.24], [3.59, 1.98, 2.7], [2.75, 8.61, 9.95], [4.04, 3.85, 4.61], [4.48, 2.14, 10.24], [7.22, 4.7, 8.71], [2.52, 10.68, 1.16], [2.33, 5.71, 3.73], [7.43, 10.4, 8.5], [2.31, 5.88, 10.27], [2.84, 8.44, 2.47]], "Sn": [[1.6, 9.83, 3.12], [0.22, 1.71, 8.36], [7.39, 3.56, 3.19], [4.07, 9.22, 0.96], [4.8, 0.9, 3.79], [4.12, 9.14, 8.53], [9.1, 1.97, 0.44], [5.19, 3.43, 6.27], [10.58, 1.81, 3.34], [4.85, 8.92, 5.05], [8.87, 3.4, 6.1], [5.69, 5.66, 1.07], [4.37, 5.82, 4.32], [6.19, 3.28, 9.84], [0.82, 4.33, 10.78], [0.98, 7.53, 9.6], [3.66, 5.59, 8.79], [9.48, 7.11, 6.38], [0.68, 10.79, 0.12], [2.63, 3.76, 2.84], [7.44, 10.71, 2.93], [3.29, 1.94, 8.64], [9.55, 8.2, 1.33], [7.54, 6.98, 3.39], [9.39, 0.09, 5.77], [1.7, 7.64, 6.18], [6.19, 0.45, 7.19]], "Zn": [[3.33, 1.62, 0.8], [0.6, 4.93, 7.74], [9.08, 4.74, 9.08]]}}, "density": {"method": "The volume that VASP's r²SCAN+rVV10 gave after the learned potential's quench.", "known_error": "It was 4% from the measured density (root mean square) in 45 oxide glasses and dense films.", "g_per_cm3": 6.61}, "thermal_conductivity": {"method": "Calculated by the harmonic theory of Allen and Feldman, in r²SCAN+rVV10 without spin, by our plane-wave PAW DFT code. That relaxed the cell's atoms again at its volume, to 0.003 eV/Å, and found its force constants by perturbation theory, at 500 eV and Γ. They were interpolated to 4×4×4 wavevectors, with the long-ranged forces of the Born charges. A mode's diffusivity sums its couplings to the others by the heat flux, and we gave that sum's delta function a Gaussian's standard deviation of 1 meV, which is four spacings of the lower half of the modes. The modes have Bose–Einstein statistics, and the structure is frozen at every temperature. Anharmonicity, the long free paths of sound waves, any electrons' heat and a film's interfaces are left out.", "known_error": "It usually reads low, and it failed its check on films. For about 55 bulk oxide glasses at room temperature, it gave a median 0.8 of the measured value, and 0.65 to 1.1 for eight in ten. About a quarter of those were measured as diffusivities, which we multiplied by our own heat capacities. For 19 oxide and nitride films the median was 0.8 too, but that range was 0.5 to 1.6, and it predicted the changes between one laboratory's films no better than assuming none. In–Zn and In–Ga–Zn oxides read 0.45 to 0.75, and no oxide of Hf or Zr could be checked. Other temperatures are nearly unchecked, and the cold values can be much lower still, as Si₃N₄'s was at 100 K.", "at_300_k_w_per_m_k": 0.885, "along_x_y_and_z_at_300_k_w_per_m_k": [0.863, 0.949, 0.843], "by_temperature_w_per_m_k": {"100 K": 0.47, "150 K": 0.634, "200 K": 0.749, "250 K": 0.829, "300 K": 0.885, "400 K": 0.954, "500 K": 0.992, "600 K": 1.01}}, "dielectric_response": {"method": "Perturbation theory in r²SCAN+rVV10 by our DFT code, on a shifted 2×2×2 mesh, with the ions' part from the harmonic modes at Γ. One soft mode can dominate that part in a cell.", "known_error": "These weren't themselves checked against measurements. In 356 oxide cells both constants were a median 2% above those of a method in VASP, whose static constant erred by about 25% against measured oxides. That one was 1.6 to 1.8 times too high for five of nine films with much La or Zr, and only 0.4 to 0.6 of the four highest measured constants, those of Nb₂O₅, SrTa₂O₆, LaLuO₃ and a bismuth borate.", "electronic_dielectric_constant": 4.36, "static_dielectric_constant": 14.7, "mean_born_charges_e": {"In": 3.42, "O": -2.1, "Sn": 4.14, "Zn": 2.18}}, "run_times": ["r²SCAN+rVV10 relaxation, perturbation theory with a field and Allen–Feldman sums in our DFT code (102 atoms): 704 s on 16 vCPUs (AMD EPYC)."]}